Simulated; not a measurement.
{"material": "amorphous C₇₁H₂₉ at 2.813 g/cm³", "family": "covalent amorphous films", "design": {"base": "C", "second": "H", "second_percent": 29, "third": null, "third_percent": 0, "fourth": null, "fourth_percent": 0, "packing": 100}, "nominal_atomic_percent": {"C": 71.0, "H": 29.0}, "method": "Learned potentials (NEPs) cooled 6 melts of about 124 atoms (starting temperature 4000 K) at 8.8 to 140 K/ps, at the design's density. Of several coolings of each, the amorphous one of lowest energy was annealed by the learned potential PET-MAD. The amorphous ones were 6 from NEP89. r²SCAN+rVV10 then relaxed each glass's atoms at 0 K. Springs hindered gas molecules from forming while it was hot, and where there is Si they also hinder any O from bonding to C or H. The density is an input. So fast a quench leaves far more dangling bonds than a real film has, and the composition may really crystallise or unmix. VASP then calculated the cells in r²SCAN+rVV10 at one k-point, without spin. A cell counts as relaxed if no force is over 0.15 eV/Å. A learned potential proposes how the ions follow a strain or a field, and directions in which it slides are pinned. That can leave one cell's modulus a fifth too high. The moduli are Voigt's averages, an upper bound. Neighbours are counted within 0.4 Å of the sum of their covalent radii but not across four-membered rings, and their means are over the atoms other than hydrogen. The mean bond length averages each kind of bond's median, and leaves out bonds to hydrogen. The formation energy is from the elements' crystals and molecules, whose runs had their own cutoff and k-meshes, with no correction. The electrons' responses are plain r²SCAN's. The spectrum is of independent electrons on a finer mesh, with the empty bands raised by HSE06's shift. The index is at 633 nm, from ε∞ in a finite field, with that spectrum's dispersion. A defect's absorption can pull a cell's index below √ε∞.", "check_against_measurements": {"summary": "Against measurements on deposited films, at their measured densities, this method's mean error, and its root-mean-square error in a change, were: Young's modulus 15% high and 31% (9 cases, and 4 with no value); index 31% high and 76% (10 cases, and 7 with no value); dielectric constant κ 4% low and 23% (13 cases, and 1 with no value). Over amorphous materials of all sorts, they were 1% high and 2% for 50 bond lengths, and 1% high and 13% for 53 coordination numbers. The index did no better than predicting no change. No formation energy or thermal conductivity was compared.", "properties": {"Young's modulus": {"bar": "missed, with an error in a change of 31%, against a bar of 22% and 143% for predicting no change", "least_change_taken_as_resolved": "37%"}, "dielectric constant κ": {"bar": "missed, with an error in a change of 23%, against a bar of 15% and 40% for predicting no change", "least_change_taken_as_resolved": "27%"}, "mean bond length": {"bar": "missed, with an error in a change of 2.7% among films, against a bar of 2% and 22% for predicting no change", "least_change_taken_as_resolved": "4%"}, "mean coordination number": {"bar": "missed, with an error in a change of 13% (15% among films), against a bar of 10% and 69% for predicting no change", "least_change_taken_as_resolved": "17%"}}, "failed": {"refractive index": "an error in a change of 76%, against a bar of 3.5% and 18% for predicting no change"}}, "density_g_per_cm3": {"mean": 2.813, "standard_error": 0.0, "cells": 6}, "youngs_modulus_gpa": {"mean": 536.882, "standard_error": 9.937, "cells": 6}, "mean_coordination": {"mean": 3.733, "standard_error": 0.014, "cells": 6}, "mean_bond_length_angstrom": {"mean": 1.5, "standard_error": 0.006, "cells": 6}, "formation_energy_ev_per_atom": {"mean": 0.391, "standard_error": 0.009, "cells": 6}, "pressure_gpa": {"mean": 32.26, "standard_error": 1.722, "cells": 6}, "reuss_lower_bound_on_youngs_modulus_gpa": 512.267, "neighbours": {"C": {"C": {"number": 3.323, "median_distance_angstrom": 1.5}, "H": {"number": 0.41, "median_distance_angstrom": 1.075}}, "H": {"C": {"number": 1.005, "median_distance_angstrom": 1.075}}}, "notes_on_the_results": {"remarks": ["Cell 1 gave no response to a field. Its gap in r²SCAN is under 0.25 eV, which is too narrow for a finite field.", "Cell 2 gave no response to a field. Its gap in r²SCAN is under 0.25 eV, which is too narrow for a finite field.", "Cell 3 gave no response to a field. Its gap in r²SCAN is under 0.25 eV, which is too narrow for a finite field.", "Cell 4 gave no response to a field. Its ε∞ was very uneven or far too large, as a level in the gap can make it, and is left out.", "HSE06's highest filled and lowest empty levels at Γ, which may be a defect's, lie 0.21, 0.32, 0.35, 0.41 eV apart in the cells. It puts the six levels on each side of the gap 0.74 eV further apart, on average, than r²SCAN does."]}, "run_times": ["melt and quenches on learned NEPs in LAMMPS, and an anneal on PET-MAD-S 1.6, 6 runs (124 to 125 atoms): 8,427 to 10,333 s each on 4 vCPUs (AMD EPYC).", "r²SCAN+rVV10 relaxation in VASP, 6 runs (124 to 125 atoms): 251 to 1,574 s each on 16 vCPUs (AMD EPYC, Intel Xeon).", "r²SCAN response to a field in VASP, with no result, 3 runs: 74 to 193 s each on 16 vCPUs (AMD EPYC).", "r²SCAN+rVV10 elastic constants in VASP, 6 runs (124 to 125 atoms): 395 to 2,418 s each on 16 vCPUs (AMD EPYC, Intel Xeon).", "HSE06 levels in VASP, 4 runs (124 to 125 atoms): 230 to 1,165 s each on 16 vCPUs (AMD EPYC, Intel Xeon).", "r²SCAN optical spectrum in VASP, 4 runs (124 to 125 atoms): 338 to 447 s each on 16 vCPUs (AMD EPYC).", "r²SCAN response to a field in VASP (125 atoms): 1,429 s on 16 vCPUs (AMD EPYC).", "r²SCAN+rVV10 force constants in VASP (125 atoms): 247 s on 16 vCPUs (Intel Xeon)."]}